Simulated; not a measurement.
{"formula": "MgZnO2", "space_group": "P3m1", "property": "electric field gradients and quadrupole couplings", "method": {"name": "r²SCAN", "program": "dft", "known_error": "In our tests on 74 crystals, 83 quadrupole couplings of various elements lay typically 10% from the measured ones, and within 25% four times in five, though small ones can be far off."}, "notes": ["The gradients are for atoms at rest. Vzz is the tensor's principal value of largest size. A coupling is the size of eQVzz/h, for the isotope's tabulated quadrupole moment Q (Stone, IAEA, INDC(NDS)-0833, 2021). A site's number counts its element's sites in the structure's order.", "The remaining notes are on the crystal's structure and ground state.", "The gap of an oxide of Zn, Cd, In or tetravalent Sn in r²SCAN is often half the real one."], "values": {"sites": {"Mg": {"Vzz_1e21_V_per_m2": 0.71, "asymmetry": 0.0, "isotope": "25Mg", "quadrupole_coupling_size_MHz": 3.41, "highest_NQR_line_MHz": 1.02}, "Zn": {"Vzz_1e21_V_per_m2": 0.182, "asymmetry": 0.0, "Vzz_axis": "along c (towards a neighbouring O)", "isotope": "67Zn", "quadrupole_coupling_size_MHz": 0.536, "highest_NQR_line_MHz": 0.161}, "O1": {"Vzz_1e21_V_per_m2": -3.64, "asymmetry": 0.0, "isotope": "17O", "quadrupole_coupling_size_MHz": 2.25, "highest_NQR_line_MHz": 0.676}, "O2": {"Vzz_1e21_V_per_m2": 3.22, "asymmetry": 0.0, "isotope": "17O", "quadrupole_coupling_size_MHz": 1.99, "highest_NQR_line_MHz": 0.598}}}, "structure": {"cell": {"a": 3.261, "c": 5.128}, "sites": [["Mg", "1a", 0, 0, 0], ["Zn", "1b", "1/3", "2/3", 0.4939], ["O", "1a", 0, 0, 0.6131], ["O", "1b", "1/3", "2/3", 0.1078]], "relaxed_in": "r²SCAN", "starting_structure": "a calculated one from the Materials Project"}, "ground_state": {"method": "r²SCAN", "program": "dft", "energy_above_hull_meV_per_atom": 53, "magnetic_order": "none"}, "run_times": {"this_property": ["r²SCAN single point with electric field gradients (4 atoms, 972 k-points): 6 s on 4 vCPUs (AMD EPYC)."]}}